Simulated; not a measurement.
{"series": "Ions by the loss of F from GaF3L (L neutral), in the gas", "what_changes": "the ligand L", "about": "These values are gathered from the members' own records, and the series may have further members that aren't given here. A pair of members is compared in the methods that have both. The methods disagree on it if two put it in opposite orders, each by more than any stated margin, and it's otherwise too close to tell if one is within that margin. Signs are counted likewise. A percentage is null where the mean size is within the margin. Agreement between methods doesn't show that they're right.", "quantities": [{"quantity": "the threshold at 0 K of dissociative attachment, with the electron on what is lost, in eV"}, {"quantity": "the threshold at 0 K of dissociative ionisation, in eV", "methods_and_checks": ["A threshold is the least energy that an electron has to bring for the parts at rest, with no barrier or resonance calculated, and a negative one means that the step gives out energy. Single points in PySCF, in a triple-zeta basis with diffuse functions (quadruple zeta for CCSD(T)), on ωB97X-D3(BJ) structures, with a shared spin–orbit shift and, unless the value is vertical, zero-point energy. A member may never have been made. Each ion has the lowest form that any start reached. Other isomers weren't searched for, and may lie lower. The check that follows covers only the members that are marked as within it. On 16 measured thresholds of dissociative ionisation (of halomethanes, three hydrides and three carbonyls), ωB97M-V is off by a mean of 0.25 eV (2.1%), which passes the limit of 3% that was set beforehand, as do its trends."], "members": [{"member": "e⁻ + GaF3(C2H4) → GaF2(C2H4)⁺ + F + 2 e⁻ (L = C2H4, ethylene)", "ωB97M-V": 12.88, "PBE0-D3(BJ)": 12.75, "r²SCAN-D4": 12.93, "B2GP-PLYP-D3(BJ)": 12.9, "CCSD(T)": 13.02}, {"member": "e⁻ + GaF3(CO) → GaF2(CO)⁺ + F + 2 e⁻ (L = CO, carbonyl)", "ωB97M-V": 13.52, "PBE0-D3(BJ)": 13.39, "r²SCAN-D4": 13.54, "B2GP-PLYP-D3(BJ)": 13.52, "CCSD(T)": 13.62}, {"member": "e⁻ + GaF3(PMe3) → GaF2(PMe3)⁺ + F + 2 e⁻ (L = PMe3, trimethylphosphine)", "ωB97M-V": 11.78, "PBE0-D3(BJ)": 11.62, "r²SCAN-D4": 11.78, "B2GP-PLYP-D3(BJ)": 11.79}, {"member": "e⁻ + GaF3(NHMe2) → GaF2(NHMe2)⁺ + F + 2 e⁻ (L = NHMe2, dimethylamine)", "ωB97M-V": 12.46, "PBE0-D3(BJ)": 12.33, "r²SCAN-D4": 12.5, "B2GP-PLYP-D3(BJ)": 12.47, "CCSD(T)": 12.57}, {"member": "e⁻ + GaF3(py) → GaF2(py)⁺ + F + 2 e⁻ (L = py, pyridine)", "ωB97M-V": 12.02, "PBE0-D3(BJ)": 11.89, "r²SCAN-D4": 12.06, "B2GP-PLYP-D3(BJ)": 12.03}, {"member": "e⁻ + GaF3(NCMe) → GaF2(NCMe)⁺ + F + 2 e⁻ (L = NCMe, acetonitrile)", "ωB97M-V": 12.33, "PBE0-D3(BJ)": 12.2, "r²SCAN-D4": 12.36, "B2GP-PLYP-D3(BJ)": 12.38, "CCSD(T)": 12.49}, {"member": "e⁻ + GaF3(OMe2) → GaF2(OMe2)⁺ + F + 2 e⁻ (L = OMe2, dimethyl ether)", "ωB97M-V": 12.58, "PBE0-D3(BJ)": 12.47, "r²SCAN-D4": 12.65, "B2GP-PLYP-D3(BJ)": 12.57, "CCSD(T)": 12.69}, {"member": "e⁻ + GaF3(thf) → GaF2(thf)⁺ + F + 2 e⁻ (L = thf, tetrahydrofuran)", "ωB97M-V": 12.34, "PBE0-D3(BJ)": 12.21, "r²SCAN-D4": 12.38, "B2GP-PLYP-D3(BJ)": 12.33}, {"member": "e⁻ + GaF3(SMe2) → GaF2(SMe2)⁺ + F + 2 e⁻ (L = SMe2, dimethyl sulfide)", "ωB97M-V": 12.35, "PBE0-D3(BJ)": 12.19, "r²SCAN-D4": 12.37, "B2GP-PLYP-D3(BJ)": 12.35, "CCSD(T)": 12.47}], "agreement": {"margin": 0.05, "all methods": {"on_each_member's_sign": {"agree": 9, "disagree": 0}, "on_each_pair's_order": {"agree": 33, "disagree": 0, "too_close_to_tell": 3}}, "PBE0-D3(BJ) against ωB97M-V": {"on_each_member's_sign": {"agree": 9, "disagree": 0}, "on_each_pair's_order": {"agree": 33, "disagree": 0, "too_close_to_tell": 3}, "mean_difference": -0.134, "mean_absolute_difference_as_percent_of_the_mean_size": 1.1, "mean_absolute_difference_in_changes_between_members_as_percent_of_their_mean_size": 2.9}, "r²SCAN-D4 against ωB97M-V": {"on_each_member's_sign": {"agree": 9, "disagree": 0}, "on_each_pair's_order": {"agree": 33, "disagree": 0, "too_close_to_tell": 3}, "mean_difference": 0.0344, "mean_absolute_difference_as_percent_of_the_mean_size": 0.3, "mean_absolute_difference_in_changes_between_members_as_percent_of_their_mean_size": 4.1}, "B2GP-PLYP-D3(BJ) against ωB97M-V": {"on_each_member's_sign": {"agree": 9, "disagree": 0}, "on_each_pair's_order": {"agree": 33, "disagree": 0, "too_close_to_tell": 3}, "mean_difference": 0.00889, "mean_absolute_difference_as_percent_of_the_mean_size": 0.1, "mean_absolute_difference_in_changes_between_members_as_percent_of_their_mean_size": 3.5}, "CCSD(T) against ωB97M-V": {"on_each_member's_sign": {"agree": 6, "disagree": 0}, "on_each_pair's_order": {"agree": 14, "disagree": 0, "too_close_to_tell": 1}, "mean_difference": 0.123, "mean_absolute_difference_as_percent_of_the_mean_size": 1.0, "mean_absolute_difference_in_changes_between_members_as_percent_of_their_mean_size": 5.2}}}, {"quantity": "the threshold at 0 K of dissociative attachment, with the electron on what remains, in eV"}]}